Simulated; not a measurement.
{"formula": "WSi2", "space_group": "I4/mmm", "property": "the elastic constants, and the bulk, shear and Young's moduli", "method": {"name": "small strains, starting from the crystal as relaxed in rev-vdW-DF2", "program": "VASP 6.6.1", "run_in": "rev-vdW-DF2", "as_run": ["VASP strained the relaxed crystal, in rev-vdW-DF2."], "in_general": "The cell is strained slightly along each independent direction, its atoms are relaxed, and the elastic constants are read from the stresses, in the ground state's own method and magnetic order. The moduli are Hill's means for a dense polycrystal at 0 K. They say how a perfect crystal gives at first, and nothing of when it yields or breaks. Our DFT code, VASP or ABINIT gives the forces and stresses, and our own scripts fit the constants to them. Outside our DFT code they also relax the atoms, and they correct VASP's stress for its cutoff."}, "notes": ["VASP strained the relaxed crystal, in rev-vdW-DF2."], "values": {"bulk_modulus_in_GPa": 220, "shear_modulus_in_GPa": 190, "Young's_modulus_in_GPa": 443}, "structure": {"cell": {"a": 3.224, "c": 7.855}, "sites": [["W", "2a", 0, 0, 0], ["Si", "4e", 0, 0, 0.3349]], "relaxed_in": "rev-vdW-DF2", "starting_structure": "a measured one from the Crystallography Open Database"}, "notes_on_the_results": {"notes": ["Elastic constants in GPa (atoms relaxed under strains of about 2%, x along a and y in the plane of a and b): C₁₁ = 423, C₁₂ = 117, C₁₃ = 92.8, C₃₃ = 531, C₄₄ = 199, C₆₆ = 202.", "A polycrystal, by Hill's mean: bulk modulus 220 GPa, shear modulus 190 GPa, Young's modulus 443 GPa, Poisson's ratio 0.16."]}, "run_times": {"this_calculation": ["The learned potential PET-OMat, finite-difference Hessian to precondition DFT's relaxation, 4 runs (3 atoms): 11 to 12 s each on 4 vCPUs (AMD EPYC), summing to 45 s.", "VASP, rev-vdW-DF2 relaxation in a fixed cell for the elastic constants, 4 runs (3 atoms, 23×23×23 k-mesh, 2 steps): 2.3 to 11 min each on 16 vCPUs, summing to 28 min.", "Together these used 7.6 vCPU-hours."]}}